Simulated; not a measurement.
{"formula": "Mg2ScWO6", "space_group": "P1", "property": "lattice thermal conductivity", "of": {"temperature_K": 600}, "method": {"name": "the phonons' Boltzmann equation with three-phonon, four-phonon and isotope scattering but none by spins, and wave-like tunnelling between branches, on forces from r²SCAN+U", "program": "The DFT code, phono3py 4.13 and FourPhonon 1.3, with our own scripts for the force constants", "known_error": "Our test against measurement left out runs that failed such a check."}, "notes": ["The crystal is taken as perfectly ordered, and any mixing of its elements on one kind of site, as in a solid solution, would usually lower the conductivity, and greatly if their masses differ widely.", "The forces are those of the antiferromagnetic state that was calculated, at 0 K. Heat that the spins carry is left out, and so is their scattering of phonons. That scattering would lower the lattice's part, above all where the spins are disordered. In our test at 300 K, MnF₂, MnO and MnTe, and NiO and Fe₂O₃ with a U, came out at 0.7 to 1.4 times their measured conductivities, but Cr₂O₃ at 3.4 times.", "An element's sites are numbered in the order in which the structure lists them.", "Wavevectors q are in the reciprocal axes of the conventional cell.", "The values leave out spin–orbit coupling.", "The remaining notes are on the crystal's structure and ground state.", "The gap in r²SCAN+U may be too narrow, but a U on Mo or W can also open a gap in a crystal that is really a metal.", "The magnetic orders were compared without spin–orbit coupling, which is strong on W, and can change which is lowest.", "r²SCAN+U can choose the wrong magnetic order, or give one to a crystal that really has none.", "A U can give moments to a compound with one d electron that really has none, as it does the metal SrVO₃, and VO₂, whose ions really pair."], "caution": "Some of these results are doubtful; see the notes after them.", "values": {"conductivity_W_per_m_K": null}, "structure": {"cell": {"a": 5.166, "b": 5.197, "c": 5.532, "alpha": 62.14, "beta": 62.84, "gamma": 60.59}, "sites": [["Mg", "1a", 0, 0, 0], ["Mg", "1a", 0.5027, 0.4853, 0.504], ["Sc", "1a", 0.2915, 0.2808, 0.1383], ["W", "1a", 0.7934, 0.7929, 0.6193], ["O", "1a", 0.056, 0.696, 0.818], ["O", "1a", 0.1793, 0.5836, 0.3327], ["O", "1a", 0.4081, 0.0714, 0.8177], ["O", "1a", 0.5933, 0.8849, 0.3381], ["O", "1a", 0.683, 0.4103, 0.8231], ["O", "1a", 0.8912, 0.1808, 0.3277]], "relaxed_in": "r²SCAN+U (U = 3 eV on W)", "starting_structure": "a calculated one from the Alexandria database"}, "ground_state": {"method": "r²SCAN+U", "program": "dft", "energy_above_hull_meV_per_atom": 57, "magnetic_order": "antiferromagnetic"}, "notes_on_the_results": {"notes": ["The conductivity isn't settled, since the fitted force constants miss the cubic forces by 32.7%, where the limit is 25%. That is a failure of the fit, which in a magnet or a metal can come of the electrons changing their state as the atoms move.", "The solution itself came to 3.81 W/(m K), as a mean over directions. That and the figures below may be far off, and count as no values. The force constants were fitted to the forces in 142 randomly displaced supercells, with Born charges found by perturbation theory with PBEsol+U, on the crystal as relaxed in that, with a U of 6.2 eV on W.", "By direction, the solution came to 3.91 W/(m K) along a, 4.09 along b and 3.52 along c, and its principal values are 3.42, 3.71 and 4.31. The lowest lies 35° from c.", "The heat capacity is 3.50 MJ/(m³ K). In displacements as large as classical thermal motion's, the cubic forces are 24% of the harmonic ones. The strongest bonds set that figure, which says little of a loosely held atom. Over all the modes, most of which carry little heat, the phonons' widths are on average 3.9% of their frequencies. Four-phonon collisions make 6% of the scattering of those that carry the heat.", "Half of the heat is carried by phonons below 68 cm⁻¹, and nine tenths below 206, in a spectrum that reaches 813. Half is carried by free paths of over 24 nm, in modes that hold 0.42% of the heat capacity. Half is carried by phonons that are faster than 3.8 km/s, and half by those that live longer than 5.0 ps. These medians follow whichever modes still carry the heat, so more scattering can raise them.", "By frequency, in steps of 50 cm⁻¹ from zero, the shares of the heat are 26, 49, 12, 2, 2, 2 and 3%, with 4% above 350. By branch, counted from the lowest at each wavevector, the first 6 carry 28, 31, 28, 1, 1 and 2%, and the other 24 together 9%.", "These are the 8 modes with the largest shares of the heat on this mesh of 1,089 wavevectors, each with its number of equivalent wavevectors, its frequency, speed and lifetime, and their joint share: branch 3 at q = (0, 0, 1/9), ×2, 53 cm⁻¹, 6.4 km/s, 18 ps, 3.1%; branch 3 at q = (1/11, 0, 0), ×2, 51 cm⁻¹, 6.9 km/s, 16 ps, 2.9%; branch 3 at q = (0, 1/11, 0), ×2, 52 cm⁻¹, 6.9 km/s, 16 ps, 2.8%; branch 3 at q = (1/11, 1/11, 1/9), ×2, 55 cm⁻¹, 6.8 km/s, 11 ps, 2.1%; branch 2 at q = (1/11, 1/11, 0), ×2, 38 cm⁻¹, 4.2 km/s, 31 ps, 2.1%; branch 1 at q = (0, 1/11, 0), ×2, 23 cm⁻¹, 4.5 km/s, 22 ps, 1.8%; branch 1 at q = (0, 1/11, 1/9), ×2, 29 cm⁻¹, 4.0 km/s, 29 ps, 1.7%; branch 1 at q = (1/11, 1/11, 0), ×2, 29 cm⁻¹, 4.0 km/s, 29 ps, 1.7%. The modes nearest Γ also stand for the longer waves that the mesh misses, so their shares, and those of the lowest frequencies, depend on the mesh.", "It would be 6% higher without four-phonon scattering, the same with one isotope of each element, and the same by relaxation times, which treat every collision as resisting the flow. Tunnelling between modes gives 17% of it, or 0.65 W/(m K), which is left out of the shares of the heat above. Our own correction for the longest sound waves, which phono3py's mesh samples poorly, gives 14% of the conductivity. In grains of 100 nm, whose walls scatter every phonon, it is 2.95 W/(m K), or 77% as much. That includes 0.65 W/(m K) of tunnelling, which was calculated again with the walls' scattering added to the modes' widths. Of the heat in those grains, tunnelling aside, half is carried below 84 cm⁻¹ and nine tenths below 280, and the lowest three branches carry 82%. With tunnelling, the conductivity within such a grain is 3.04 W/(m K) along a, 3.16 along b and 2.75 along c. Tunnelling isn't calculated again for the mean values without four-phonon scattering and with one isotope of each element, but is held at 0.65 W/(m K).", "By the fitted force constants, the lowest optical mode at Γ is 202 cm⁻¹, with 46% of its kinetic energy on Mg (42% on Mg2), 26% on W and 18% on Sc; and the lowest mode of the waves that double the cell, at q = (1/2, 1/2, 0), is 103 cm⁻¹, with 72% of its kinetic energy on W and 17% on O. A mode can be low because its atoms are heavy, so these shares needn't show which atom is held most loosely.", "A separate calculation of its harmonic spectrum, by frozen waves, found no imaginary mode at its own wavevectors.", "The remaining notes are on the crystal's structure and ground state.", "The lowest calculated mixture of competing phases rests on the fitted energy of W, with which that metal's compounds are usually off by 0.1 eV for each of its atoms, and seldom by over 0.3. Alloys and other metal-rich compounds of W are left out in r²SCAN+U, and one of them might lower the mixture."]}, "run_times": {"this_property": ["Drawing of randomly displaced supercells: 4 s on 4 vCPUs (AMD EPYC).", "r²SCAN+U single point, 146 runs (spin-polarised): from 28 s (60 atoms, 12 k-points) to 4.3 min (100 atoms, 2×2×2 k-mesh) on 16 vCPUs (AMD EPYC), summing to 3.1 h.", "PBEsol+U single point, 4 runs (20 atoms, spin-polarised): from 13 s (24 k-points, light settings) to 27 s (48 k-points) on 4 vCPUs (AMD EPYC), summing to 78 s.", "PBEsol+U single point (20 atoms, 192 k-points, spin-polarised): 26 s on 16 vCPUs (AMD EPYC).", "PBEsol+U search for the lowest filling of the orbitals, 2 runs (20 atoms, 12 k-points, spin-polarised, light settings): 9 to 43 s each on 4 vCPUs (AMD EPYC).", "PBEsol+U relaxation (20 atoms, 48 k-points, spin-polarised, 7 steps): 24 s on 16 vCPUs (AMD EPYC).", "PBEsol+U single point with band energies, 3 runs (20 atoms, 192 k-points, spin-polarised): from 21 s (bands at 15 k-points) to 47 s (bands at 154 k-points) on 16 vCPUs (AMD EPYC), summing to 96 s.", "PBEsol+U DFPT permittivity and Born charges with their ground state (20 atoms, 72 k-points, further k-points of its own for the field's response, spin-polarised): 60 s on 16 vCPUs (AMD EPYC).", "phono3py and FourPhonon, phonon Boltzmann transport with three-phonon scattering and randomly sampled four-phonon processes, after a fit of force constants to given forces (10 atoms, 1,089 three-phonon q-points): 25 min on 16 vCPUs (AMD EPYC).", "Together these used 57 vCPU-hours."]}}